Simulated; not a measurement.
{"subject": "A step of wet etching: the Ge–N bond of Ge(OH)₃–NHGe(OH)₃, attacked in water by water, with 3 further water molecules", "context": "The cluster is a free molecule that stands for one site of the oxidised surface of a nitride of Ge, with no lattice to hold it. The etchant is met in rinses and every aqueous bath. Clusters and etchants are crossed systematically, so this needn't be a workable etch, and one step's rate isn't a film's etch rate.", "cluster_smiles": "[OH][Ge]([OH])([OH])[NH:2][Ge:1]([OH])([OH])[OH]", "etchant_smiles": "[OH2:3]", "numbered_atoms": "1 is the centre, 2 leaves it, and 3 or an atom like it attacks. Protons on N, O, S and halogens are free to move, so the names are of the starting forms.", "total_charge": 0, "method": {"search": "A learned potential (OrbMol-v2), with a correction for the solvent that we fitted to DFT, searched at random for the complexes, intermediates and saddles, with protons passing directly or by way of the other molecules. It kept only paths on which the named etchant breaks the named bond, though a water may bind the centre too, and which leave the cluster's other bonds whole. So an attack by another of the molecules, on another bond or on a capping group may be faster. Most of that search ran on a quicker network that we taught to copy the potential, which then refined the lowest. All structures are closed shells, so no path by way of radicals, or of the solid's own electrons and holes, was searched.", "structures_and_vibrations": "B3LYP-D4 in PySCF, in a C-PCM continuum of water with SMD's radii (but at least 2 Å for metals), then converged the lowest candidates, followed each saddle downhill to both its ends by relaxations in short steps, and gave the vibrations, by differences of its forces. Its basis is def2-SVP on H to F, and def2-TZVP on heavier atoms without the main groups' f functions, with diffuse functions on N, chalcogens and halogens. Every structure, vibration and energy here is from DFT or beyond. ", "energies": "Final energies are single points by PySCF, in the def2-TZVPD basis with density fitting, in SMD's continuum of water at 25 °C, with SMD18's radii for Br and I and at least 2 Å for each metal. Elements past Kr have def2's scalar-relativistic core potentials, and there is no other relativity, no spin–orbit coupling and no counterpoise correction. The second continuum is C-PCM, with 1.2 times the van der Waals radii (1.32 Å for H, and at least 2.4 Å for metals) and no surface tensions. The values in a vacuum are on the same structures. There most ions with two or more negative charges don't bind their last electrons, which only the basis holds in. CCSD(T) is a composite estimate of its basis limit in a vacuum, with ωB97M-V's solvation energy added: Hartree–Fock in quadruple zeta, MP2's correlation extrapolated from triple and quadruple zeta (both by PySCF), and Psi4's DLPNO-CCSD(T) less its local MP2 in triple zeta, with its normal cut-offs, but for a tight one on pairs and looser ones on triples. The bases are jun-cc-pV(n+d)Z for H, B to F and Al to Cl, cc-pwCVnZ for the d block, and aug-cc-pwCVnZ less its highest diffuse shell for the heavier p block, with core potentials from Cu on. The d block's outer cores and the heavier p block's d shells are correlated, and other cores are frozen. On 14 small reactions of ours, the local approximation was 0.014 eV (0.6% of their mean size) from canonical CCSD(T) on average, and at most 0.04 eV (3%), and bound every complex a little too weakly.", "charges_and_bond_orders": "Charges, Wiberg's bond orders (both in intrinsic atomic orbitals) and frontier levels are ωB97M-V's in SMD. Atoms are numbered by their lines in that point's own structure, and angles are in degrees.", "free_energies": "A free energy adds to each method's energy the zero-point and thermal terms of a rigid rotor and harmonic oscillator, with Grimme's free-rotor entropy for soft modes, at 1 mol/L. Each state is the lowest arrangement that was found for it, with no symmetry number or entropy of conformers, so values are for one bond. Changes of conformer and of hydrogen bonds, the moves of protons away from an intermediate's centre or within the reactants' and products' complexes, and a metal's uptake of water are all taken to be fast.", "barriers_and_rates": "The barrier is the largest rise in free energy along the path, from the separate reactants, their complex, or any intermediate that is reached before that rise's top. B3LYP-D4, with estimated thermal terms, judges which minima off the path are so reached. But where such a minimum seemed deep enough to raise the barrier, and its way in lay within about 30 kJ/mol of that top, ωB97M-V at 25 °C settles it for all methods. Every method's barrier is along the path that is lowest by ωB97M-V, which needn't be its own lowest. Rates are Eyring's, with no tunnelling or recrossing. The continuum is that of pure water at 25 °C at every temperature, which is a rough stand-in for a hot or concentrated bath, and its own entropy is counted in the energy. Bringing molecules together costs a gas's entropy here, so a barrier from the separate reactants probably grows too fast with temperature, by roughly 15 kJ/mol in 100 K, and these rates give no reliable activation energy."}, "known_errors": "These calculations missed their check against measurements, in every method. On 31 measured rates of molecules in water, ωB97M-V's barriers are 13 kJ/mol (17%) off on average, which is over a hundredfold in rate. It orders 49 of 53 clearly different pairs of molecules' rates rightly, but its differences are about as far off as the measured ones are large. Against 19 etch rates of Si, Ge and their compounds, each taken as one site's barrier, it's 27 kJ/mol (30%) off, and orders only 16 of 21 clear pairs rightly, so it doesn't predict selectivities. Its 22 activation energies are 30 kJ/mol (51%) too low on average. No molecule tested an oxidation, fluoride's attack on Si, or any bond of Si or Ge but Si–O, and nothing tested HfO₂, ZrO₂, a low-k film or any III–V compound but AlN. In our own tests, three new searches in place of the one, with an earlier and less thorough way of following them up, moved 102 barriers by 4 kJ/mol (6%) on average, 13 of them by over 10, and by at most 26. Converging and vibrating the structures again in a triple-zeta basis on every atom moved 21 smaller cases' barriers by 1.2 kJ/mol (1.4%) on average, and by at most 4. The forces leave out the grid's response. Adding it, on a finer grid, moved 34 structures' free energies by 0.3 kJ/mol on average (0.4% of a typical barrier), and by at most 3.", "separate_reactants": {"about": "The zero of every level is the cluster alone at 1 mol/L, and the etchant together with its waters at 13.8 mol/L, which is pure water's 55.3 shared among such clusters, each in the continuum.", "cluster": {"centre": "Ge6", "centre's_charge": 1.75, "centre's_neighbours": [{"atoms": "Ge6–N5", "group": "NH(Ge), which leaves", "length_ang": 1.818, "bond_order": 0.82, "charge": -1.1, "hydrogen_bonds_accepted": 0}, {"atoms": "Ge6–O7", "group": "OH", "length_ang": 1.779, "bond_order": 0.77, "charge": -0.89, "hydrogen_bonds_accepted": 0, "angle_from_the_leaving_atom": 110}, {"atoms": "Ge6–O8", "group": "OH", "length_ang": 1.785, "bond_order": 0.76, "charge": -0.88, "hydrogen_bonds_accepted": 0, "angle_from_the_leaving_atom": 115}, {"atoms": "Ge6–O9", "group": "OH", "length_ang": 1.782, "bond_order": 0.76, "charge": -0.88, "hydrogen_bonds_accepted": 0, "angle_from_the_leaving_atom": 108}], "highest_filled_eV": -10.398, "lowest_empty_eV": 0.372}, "etchant_with_its_waters": {"molecules": "4 H₂O", "highest_filled_eV": -11.552}}, "mechanism": "associative: the centre takes a new group, and the bond breaks afterwards", "lowest_path_found": [{"point": "the reactants' complex", "molecules": "Ge₂H₇NO₆ + 4 H₂O", "free_energy_at_25_C_kJ_per_mol": {"ωB97M-V": 7.9, "PBE0-D3(BJ)": 0.5, "r²SCAN-D4": -1.2, "LC-ωPBE-D3(BJ)": 9.0, "ωB97M-V in C-PCM": 8.0}, "energy_without_thermal_terms_by_ωB97M-V_kJ_per_mol": -51.2, "centre": "Ge6", "centre's_charge": 1.74, "centre's_neighbours": [{"atoms": "Ge6–N5", "group": "NH(Ge), which leaves", "length_ang": 1.83, "bond_order": 0.79, "charge": -1.1, "hydrogen_bonds_accepted": 0}, {"atoms": "Ge6–O7", "group": "OH", "length_ang": 1.779, "bond_order": 0.78, "charge": -0.87, "hydrogen_bonds_accepted": 0, "angle_from_the_leaving_atom": 110}, {"atoms": "Ge6–O8", "group": "OH", "length_ang": 1.777, "bond_order": 0.79, "charge": -0.89, "hydrogen_bonds_accepted": 0, "angle_from_the_leaving_atom": 115}, {"atoms": "Ge6–O9", "group": "OH", "length_ang": 1.781, "bond_order": 0.75, "charge": -0.87, "hydrogen_bonds_accepted": 1, "angle_from_the_leaving_atom": 110}]}, {"point": "saddle 1", "what": "Between the two ends of its descents, Ge6–O12 forms.", "unstable_mode_per_cm": "62i", "that_mode_mostly_changes": ["Ge6–O12"], "free_energy_at_25_C_kJ_per_mol": {"ωB97M-V": 62.9, "PBE0-D3(BJ)": 55.7, "r²SCAN-D4": 44.8, "LC-ωPBE-D3(BJ)": 67.3, "ωB97M-V in C-PCM": 67.5}, "energy_without_thermal_terms_by_ωB97M-V_kJ_per_mol": -2.2, "centre": "Ge6", "centre's_charge": 1.74, "centre's_neighbours": [{"atoms": "Ge6–N5", "group": "NH₂(Ge), which leaves", "length_ang": 1.942, "bond_order": 0.6, "charge": -0.89, "hydrogen_bonds_accepted": 0}, {"atoms": "Ge6–O7", "group": "OH", "length_ang": 1.774, "bond_order": 0.78, "charge": -0.83, "hydrogen_bonds_accepted": 1, "angle_from_the_leaving_atom": 98}, {"atoms": "Ge6–O8", "group": "OH", "length_ang": 1.767, "bond_order": 0.81, "charge": -0.85, "hydrogen_bonds_accepted": 0, "angle_from_the_leaving_atom": 109}, {"atoms": "Ge6–O9", "group": "OH", "length_ang": 1.756, "bond_order": 0.84, "charge": -0.88, "hydrogen_bonds_accepted": 0, "angle_from_the_leaving_atom": 103}, {"atoms": "Ge6–O12", "group": "OH₂", "length_ang": 2.835, "bond_order": 0.08, "charge": -0.79, "hydrogen_bonds_accepted": 0, "angle_from_the_leaving_atom": 163}]}, {"point": "intermediate 1", "what": "an adduct", "molecules": "Ge₂H₉NO₇ + 3 H₂O", "free_energy_at_25_C_kJ_per_mol": {"ωB97M-V": 51.0, "PBE0-D3(BJ)": 45.7, "r²SCAN-D4": 29.5, "LC-ωPBE-D3(BJ)": 55.6, "ωB97M-V in C-PCM": 57.2}, "energy_without_thermal_terms_by_ωB97M-V_kJ_per_mol": -23.2, "centre": "Ge6", "centre's_charge": 1.71, "centre's_neighbours": [{"atoms": "Ge6–N5", "group": "NH₂(Ge), which leaves", "length_ang": 2.006, "bond_order": 0.53, "charge": -0.89, "hydrogen_bonds_accepted": 0}, {"atoms": "Ge6–O7", "group": "OH", "length_ang": 1.8, "bond_order": 0.72, "charge": -0.84, "hydrogen_bonds_accepted": 1, "angle_from_the_leaving_atom": 90}, {"atoms": "Ge6–O8", "group": "OH", "length_ang": 1.784, "bond_order": 0.77, "charge": -0.87, "hydrogen_bonds_accepted": 0, "angle_from_the_leaving_atom": 93}, {"atoms": "Ge6–O9", "group": "OH", "length_ang": 1.774, "bond_order": 0.8, "charge": -0.9, "hydrogen_bonds_accepted": 0, "angle_from_the_leaving_atom": 96}, {"atoms": "Ge6–O12", "group": "OH₂", "length_ang": 2.107, "bond_order": 0.34, "charge": -0.7, "hydrogen_bonds_accepted": 0, "angle_from_the_leaving_atom": 174}]}, {"point": "saddle 2", "what": "Between the two ends of its descents, H23 moves from O11 to O12 and H25 moves from O12 to O3.", "unstable_mode_per_cm": "729i", "that_mode_mostly_changes": ["O11–H23", "O12–H23"], "free_energy_at_25_C_kJ_per_mol": {"ωB97M-V": 58.3, "PBE0-D3(BJ)": 45.5, "r²SCAN-D4": 27.8, "LC-ωPBE-D3(BJ)": 56.2, "ωB97M-V in C-PCM": 69.2}, "energy_without_thermal_terms_by_ωB97M-V_kJ_per_mol": -1.7, "centre": "Ge6", "centre's_charge": 1.72, "centre's_neighbours": [{"atoms": "Ge6–N5", "group": "NH₂(Ge), which leaves", "length_ang": 1.975, "bond_order": 0.55, "charge": -0.89, "hydrogen_bonds_accepted": 0}, {"atoms": "Ge6–O7", "group": "OH", "length_ang": 1.805, "bond_order": 0.72, "charge": -0.83, "hydrogen_bonds_accepted": 1, "angle_from_the_leaving_atom": 116}, {"atoms": "Ge6–O8", "group": "OH", "length_ang": 1.796, "bond_order": 0.76, "charge": -0.87, "hydrogen_bonds_accepted": 0, "angle_from_the_leaving_atom": 116}, {"atoms": "Ge6–O9", "group": "OH", "length_ang": 1.843, "bond_order": 0.66, "charge": -0.92, "hydrogen_bonds_accepted": 0, "angle_from_the_leaving_atom": 92}, {"atoms": "Ge6–O11", "group": "OH", "length_ang": 1.965, "bond_order": 0.47, "charge": -0.78, "hydrogen_bonds_accepted": 1, "angle_from_the_leaving_atom": 88}], "other_changing_bonds": [{"atoms": "O3–H25", "length_ang": 1.401, "bond_order": 0.27}, {"atoms": "O11–H23", "length_ang": 1.221, "bond_order": 0.41}, {"atoms": "O12–H23", "length_ang": 1.196, "bond_order": 0.43}, {"atoms": "O12–H25", "length_ang": 1.075, "bond_order": 0.58}]}, {"point": "intermediate 2", "what": "an adduct", "molecules": "Ge₂H₉NO₇ + 3 H₂O", "free_energy_at_25_C_kJ_per_mol": {"ωB97M-V": 1.6, "PBE0-D3(BJ)": 2.4, "r²SCAN-D4": -10.1, "LC-ωPBE-D3(BJ)": 6.3, "ωB97M-V in C-PCM": 3.9}, "energy_without_thermal_terms_by_ωB97M-V_kJ_per_mol": -70.9, "centre": "Ge6", "centre's_charge": 1.71, "centre's_neighbours": [{"atoms": "Ge6–N5", "group": "NH₂(Ge), which leaves", "length_ang": 2.095, "bond_order": 0.42, "charge": -0.88, "hydrogen_bonds_accepted": 0}, {"atoms": "Ge6–O7", "group": "OH", "length_ang": 1.828, "bond_order": 0.66, "charge": -0.83, "hydrogen_bonds_accepted": 2, "angle_from_the_leaving_atom": 85}, {"atoms": "Ge6–O8", "group": "OH", "length_ang": 1.844, "bond_order": 0.67, "charge": -0.91, "hydrogen_bonds_accepted": 0, "angle_from_the_leaving_atom": 177}, {"atoms": "Ge6–O9", "group": "OH", "length_ang": 1.811, "bond_order": 0.7, "charge": -0.85, "hydrogen_bonds_accepted": 1, "angle_from_the_leaving_atom": 84}, {"atoms": "Ge6–O11", "group": "OH", "length_ang": 1.815, "bond_order": 0.71, "charge": -0.86, "hydrogen_bonds_accepted": 1, "angle_from_the_leaving_atom": 83}]}, {"point": "saddle 3", "what": "Between the two ends of its descents, Ge6–N5 breaks.", "unstable_mode_per_cm": "49i", "that_mode_mostly_changes": ["N5–Ge6"], "free_energy_at_25_C_kJ_per_mol": {"ωB97M-V": 16.4, "PBE0-D3(BJ)": 15.1, "r²SCAN-D4": 6.0, "LC-ωPBE-D3(BJ)": 23.4, "ωB97M-V in C-PCM": 14.8}, "energy_without_thermal_terms_by_ωB97M-V_kJ_per_mol": -48.1, "centre": "Ge6", "centre's_charge": 1.75, "centre's_neighbours": [{"atoms": "Ge6–N5", "group": "NH₂(Ge), which leaves", "length_ang": 2.683, "bond_order": 0.15, "charge": -0.94, "hydrogen_bonds_accepted": 0}, {"atoms": "Ge6–O7", "group": "OH", "length_ang": 1.799, "bond_order": 0.72, "charge": -0.84, "hydrogen_bonds_accepted": 1, "angle_from_the_leaving_atom": 74}, {"atoms": "Ge6–O8", "group": "OH", "length_ang": 1.775, "bond_order": 0.79, "charge": -0.85, "hydrogen_bonds_accepted": 0, "angle_from_the_leaving_atom": 81}, {"atoms": "Ge6–O9", "group": "OH", "length_ang": 1.772, "bond_order": 0.77, "charge": -0.85, "hydrogen_bonds_accepted": 1, "angle_from_the_leaving_atom": 83}, {"atoms": "Ge6–O12", "group": "OH", "length_ang": 1.816, "bond_order": 0.69, "charge": -0.85, "hydrogen_bonds_accepted": 1, "angle_from_the_leaving_atom": 176}]}, {"point": "the products' complex", "molecules": "GeH₅NO₃ + GeH₄O₄ + 3 H₂O", "free_energy_at_25_C_kJ_per_mol": {"ωB97M-V": -5.5, "PBE0-D3(BJ)": -13.5, "r²SCAN-D4": -21.8, "LC-ωPBE-D3(BJ)": -1.6, "ωB97M-V in C-PCM": -1.1}, "energy_without_thermal_terms_by_ωB97M-V_kJ_per_mol": -72.5, "centre": "Ge6", "centre's_charge": 1.78, "centre's_neighbours": [{"atoms": "Ge6–N5", "group": "NH₂(Ge), which leaves", "length_ang": 3.872, "bond_order": 0, "charge": -0.95, "hydrogen_bonds_accepted": 1}, {"atoms": "Ge6–O7", "group": "OH", "length_ang": 1.776, "bond_order": 0.78, "charge": -0.87, "hydrogen_bonds_accepted": 0}, {"atoms": "Ge6–O8", "group": "OH", "length_ang": 1.764, "bond_order": 0.79, "charge": -0.85, "hydrogen_bonds_accepted": 1}, {"atoms": "Ge6–O9", "group": "OH", "length_ang": 1.79, "bond_order": 0.73, "charge": -0.84, "hydrogen_bonds_accepted": 1}, {"atoms": "Ge6–O12", "group": "OH", "length_ang": 1.77, "bond_order": 0.78, "charge": -0.87, "hydrogen_bonds_accepted": 1}]}], "barrier": {"at_25_C_kJ_per_mol": {"ωB97M-V": 62.9, "PBE0-D3(BJ)": 55.7, "r²SCAN-D4": 46.0, "LC-ωPBE-D3(BJ)": 67.3, "ωB97M-V in C-PCM": 69.2}, "range_over_the_methods_kJ_per_mol": 23.2, "that_range_as_percent_of_ωB97M-V's_barrier": 37, "by_ωB97M-V_it_runs": "from the separate reactants to saddle 1", "its_parts_by_ωB97M-V_kJ_per_mol": {"energy_in_a_vacuum": 2.6, "the_continuum": -4.8, "zero_point_energy": 14.4, "thermal_enthalpy": -4.6, "minus_T_times_entropy": 55.3}, "the_same_rise_by_the_structures'_B3LYP-D4_kJ_per_mol": 46.2}, "rates": [{"celsius": 25, "barrier_by_ωB97M-V_kJ_per_mol": 62.9, "log10_of_the_rate_per_second_in_pure_water": {"ωB97M-V": 1.8, "PBE0-D3(BJ)": 3.0, "r²SCAN-D4": 4.7, "LC-ωPBE-D3(BJ)": 1.0, "ωB97M-V in C-PCM": 0.7}}, {"celsius": 80, "barrier_by_ωB97M-V_kJ_per_mol": 73.5, "log10_of_the_rate_per_second_in_pure_water": {"ωB97M-V": 2.0, "PBE0-D3(BJ)": 3.1, "r²SCAN-D4": 4.7, "LC-ωPBE-D3(BJ)": 1.3, "ωB97M-V in C-PCM": 0.9}}, {"celsius": 160, "barrier_by_ωB97M-V_kJ_per_mol": 89.2, "log10_of_the_rate_per_second_in_pure_water": {"ωB97M-V": 2.2, "PBE0-D3(BJ)": 3.1, "r²SCAN-D4": 4.4, "LC-ωPBE-D3(BJ)": 1.7, "ωB97M-V in C-PCM": 1.1}}], "another_path": {"mechanism": "associative: the centre takes a new group, and the bond breaks afterwards", "points": ["the reactants' complex", {"point": "saddle 4", "what": "Between the two ends of its descents, Ge6–O11 forms.", "unstable_mode_per_cm": "73i", "that_mode_mostly_changes": ["Ge6–O11"], "free_energy_at_25_C_kJ_per_mol": {"ωB97M-V": 54.6, "PBE0-D3(BJ)": 48.2, "r²SCAN-D4": 35.3, "LC-ωPBE-D3(BJ)": 58.2, "ωB97M-V in C-PCM": 58.6}, "energy_without_thermal_terms_by_ωB97M-V_kJ_per_mol": -9.5, "note": "By ωB97M-V, with the thermal terms, it lies under a neighbouring minimum, and so is no barrier from that side.", "centre": "Ge6", "centre's_charge": 1.68, "centre's_neighbours": [{"atoms": "Ge6–N5", "group": "NH₂(Ge), which leaves", "length_ang": 2.019, "bond_order": 0.5, "charge": -0.89, "hydrogen_bonds_accepted": 0}, {"atoms": "Ge6–O7", "group": "OH", "length_ang": 1.784, "bond_order": 0.77, "charge": -0.87, "hydrogen_bonds_accepted": 0, "angle_from_the_leaving_atom": 92}, {"atoms": "Ge6–O8", "group": "O", "length_ang": 1.721, "bond_order": 0.97, "charge": -0.96, "hydrogen_bonds_accepted": 3, "angle_from_the_leaving_atom": 101}, {"atoms": "Ge6–O9", "group": "OH", "length_ang": 1.791, "bond_order": 0.74, "charge": -0.88, "hydrogen_bonds_accepted": 0, "angle_from_the_leaving_atom": 97}, {"atoms": "Ge6–O11", "group": "OH₂", "length_ang": 2.475, "bond_order": 0.17, "charge": -0.75, "hydrogen_bonds_accepted": 0, "angle_from_the_leaving_atom": 170}]}, {"point": "intermediate 3", "what": "an adduct", "molecules": "Ge₂H₉NO₇ + 3 H₂O", "free_energy_at_25_C_kJ_per_mol": {"ωB97M-V": 55.2, "PBE0-D3(BJ)": 47.1, "r²SCAN-D4": 33.1, "LC-ωPBE-D3(BJ)": 58.9, "ωB97M-V in C-PCM": 60.4}, "energy_without_thermal_terms_by_ωB97M-V_kJ_per_mol": -16.4, "centre": "Ge6", "centre's_charge": 1.67, "centre's_neighbours": [{"atoms": "Ge6–N5", "group": "NH₂(Ge), which leaves", "length_ang": 2.061, "bond_order": 0.46, "charge": -0.89, "hydrogen_bonds_accepted": 0}, {"atoms": "Ge6–O7", "group": "OH", "length_ang": 1.812, "bond_order": 0.69, "charge": -0.85, "hydrogen_bonds_accepted": 1, "angle_from_the_leaving_atom": 88}, {"atoms": "Ge6–O8", "group": "OH", "length_ang": 1.797, "bond_order": 0.74, "charge": -0.88, "hydrogen_bonds_accepted": 0, "angle_from_the_leaving_atom": 89}, {"atoms": "Ge6–O9", "group": "O", "length_ang": 1.725, "bond_order": 0.97, "charge": -1.01, "hydrogen_bonds_accepted": 2, "angle_from_the_leaving_atom": 99}, {"atoms": "Ge6–O12", "group": "OH₂", "length_ang": 2.165, "bond_order": 0.31, "charge": -0.71, "hydrogen_bonds_accepted": 0, "angle_from_the_leaving_atom": 172}]}, {"point": "saddle 5", "what": "Between the two ends of its descents, H20 moves from O13 to O9, H23 moves from O11 to O13 and H26 moves from O12 to O11.", "unstable_mode_per_cm": "568i", "that_mode_mostly_changes": ["O11–H26", "O13–H23", "O12–H26", "O11–H23"], "free_energy_at_25_C_kJ_per_mol": {"ωB97M-V": 65.1, "PBE0-D3(BJ)": 49.3, "r²SCAN-D4": 31.7, "LC-ωPBE-D3(BJ)": 62.6, "ωB97M-V in C-PCM": 66.2}, "energy_without_thermal_terms_by_ωB97M-V_kJ_per_mol": 7.7, "centre": "Ge6", "centre's_charge": 1.71, "centre's_neighbours": [{"atoms": "Ge6–N5", "group": "NH₂(Ge), which leaves", "length_ang": 2.076, "bond_order": 0.45, "charge": -0.89, "hydrogen_bonds_accepted": 0}, {"atoms": "Ge6–O7", "group": "OH", "length_ang": 1.805, "bond_order": 0.72, "charge": -0.85, "hydrogen_bonds_accepted": 1, "angle_from_the_leaving_atom": 87}, {"atoms": "Ge6–O8", "group": "OH", "length_ang": 1.791, "bond_order": 0.77, "charge": -0.87, "hydrogen_bonds_accepted": 0, "angle_from_the_leaving_atom": 87}, {"atoms": "Ge6–O9", "group": "OH", "length_ang": 1.774, "bond_order": 0.77, "charge": -0.88, "hydrogen_bonds_accepted": 1, "angle_from_the_leaving_atom": 94}, {"atoms": "Ge6–O12", "group": "OH₂", "length_ang": 1.999, "bond_order": 0.44, "charge": -0.73, "hydrogen_bonds_accepted": 0, "angle_from_the_leaving_atom": 175}], "other_changing_bonds": [{"atoms": "O9–H20", "length_ang": 1.039, "bond_order": 0.63}, {"atoms": "O11–H23", "length_ang": 1.103, "bond_order": 0.54}, {"atoms": "O11–H26", "length_ang": 1.311, "bond_order": 0.34}, {"atoms": "O12–H26", "length_ang": 1.129, "bond_order": 0.51}, {"atoms": "O13–H20", "length_ang": 1.507, "bond_order": 0.21}, {"atoms": "O13–H23", "length_ang": 1.355, "bond_order": 0.32}]}, "intermediate 2", "saddle 3", "the products' complex"], "barrier_at_25_C_kJ_per_mol": {"ωB97M-V": 65.1, "PBE0-D3(BJ)": 49.3, "r²SCAN-D4": 36.5, "LC-ωPBE-D3(BJ)": 62.6, "ωB97M-V in C-PCM": 66.2}}, "net_reaction": {"about": "That bond's reaction with the neutral reagent, between separate molecules in the continuum with no explicit water, each at 1 mol/L but for water, which is pure. Against eight measured equilibria, ωB97M-V's net reactions are 28 kJ/mol (109%) too favourable for the four in which HF replaces a borate's OH, and 6 (47%) off on average for the rest.", "smiles": "O + [OH][Ge]([OH])([OH])[NH][Ge]([OH])([OH])[OH] >> [NH2][Ge]([OH])([OH])[OH] + [OH][Ge]([OH])([OH])[OH]", "free_energy_at_25_C_kJ_per_mol": {"ωB97M-V": -22.6, "PBE0-D3(BJ)": -20.3, "r²SCAN-D4": -25.4, "LC-ωPBE-D3(BJ)": -19.3, "CCSD(T)": -20.7, "ωB97M-V in C-PCM": -23.0}, "energy_without_thermal_terms_by_ωB97M-V_kJ_per_mol": -1.1}, "other_saddles_or_held_points": {"about": "These are the structures' own B3LYP-D4 energies, with no thermal terms, above the reactants' complex. None is on the paths above.", "list": [{"between": ["the reactants' complex", "an adduct"], "is_a_saddle": true, "energy_kJ_per_mol": 34.0, "changing_bonds_ang": ["Ge–O 2.58"]}, {"between": ["intermediate 3", "intermediate 1"], "is_a_saddle": true, "energy_kJ_per_mol": 46.6, "changing_bonds_ang": ["O–H 1.23", "O–H 1.20"]}, {"between": ["the reactants' complex", "an adduct"], "is_a_saddle": true, "energy_kJ_per_mol": 52.7, "changing_bonds_ang": ["Ge–O 2.04", "O–H 1.12", "O–H 1.32"]}, {"between": ["an adduct", "an adduct"], "is_a_saddle": true, "energy_kJ_per_mol": 64.3, "changing_bonds_ang": ["O–H 1.19", "O–H 1.04", "O–H 1.24", "O–H 1.48"]}, {"between": ["intermediate 2", "an adduct"], "is_a_saddle": true, "energy_kJ_per_mol": 70.9, "changing_bonds_ang": ["N–H 1.59", "O–H 1.27", "O–H 1.04", "O–H 1.16", "O–H 1.05", "O–H 1.50"]}]}, "starts_in_the_search": 10213, "series": ["M(OH)₃–NHM(OH)₃, in which what changes is the element M", "Ge(OH)₃–NHGe(OH)₃ with each etchant"], "structures_ang": {"the separate cluster": ["O 1.859 0.917 -0.217", "Ge 1.370 -0.513 0.744", "O 1.981 -0.471 2.413", "O 2.193 -1.984 0.176", "N -0.439 -0.484 0.628", "Ge -1.509 0.432 -0.521", "O -0.510 1.445 -1.589", "O -2.588 -0.574 -1.525", "O -2.645 1.405 0.446", "H 2.781 0.889 -0.519", "H 1.577 0.241 2.935", "H 1.927 -2.224 -0.727", "H -0.925 -1.120 1.261", "H 0.423 1.443 -1.276", "H -2.097 -1.132 -2.151", "H -3.398 1.728 -0.077"], "the reactants' complex": ["O -0.732 -3.075 -1.823", "Ge -0.494 -1.541 -0.945", "O -1.402 -0.343 -1.922", "O -1.269 -1.610 0.650", "N 1.268 -1.110 -0.892", "Ge 2.113 0.358 -0.201", "O 3.840 0.014 0.047", "O 2.178 1.766 -1.282", "O 1.376 0.790 1.362", "O -0.761 2.334 0.974", "O -0.479 2.232 -1.799", "O 0.419 -1.375 2.703", "O -2.844 0.550 1.297", "H -0.354 -3.834 -1.348", "H -2.367 -0.422 -1.833", "H -0.619 -1.615 1.411", "H 1.789 -1.538 -1.661", "H 3.989 -0.822 0.517", "H 1.263 2.020 -1.561", "H 0.572 1.384 1.249", "H -1.539 1.747 1.134", "H -0.726 2.431 -0.004", "H -0.866 1.332 -1.935", "H -0.853 2.799 -2.490", "H 0.858 -0.583 2.299", "H 1.113 -2.050 2.758", "H -3.140 0.428 2.212", "H -2.333 -0.268 1.082"], "saddle 1": ["O 2.007 -3.545 -1.197", "Ge 1.083 -2.263 -0.378", "O -0.552 -2.004 -0.819", "O 1.513 -2.506 1.320", "N 2.022 -0.580 -0.879", "Ge 0.947 1.038 -0.895", "O 1.101 1.457 0.822", "O 1.776 2.263 -1.861", "O -0.563 0.495 -1.606", "O 0.186 -0.526 2.601", "O -2.938 1.533 0.463", "O -0.808 3.141 -0.168", "O -2.084 -1.013 1.097", "H 1.740 -3.657 -2.124", "H -0.674 -0.488 -1.382", "H 2.830 -0.451 -0.254", "H 2.417 -0.712 -1.821", "H 0.581 2.270 0.977", "H 1.566 2.193 -2.808", "H -2.757 -1.656 1.365", "H 1.056 -1.819 1.882", "H 0.536 0.215 2.059", "H -3.438 1.839 1.235", "H -2.651 0.615 0.692", "H -1.034 3.713 -0.916", "H -1.620 2.609 0.024", "H -1.545 -1.456 0.372", "H -0.697 -0.703 2.200"], "intermediate 1": ["O 2.156 -3.354 -1.296", "Ge 1.156 -2.159 -0.420", "O -0.526 -2.129 -0.758", "O 1.695 -2.411 1.251", "N 1.853 -0.411 -0.954", "Ge 0.605 1.159 -0.894", "O 0.877 1.299 0.880", "O 1.646 2.146 -1.955", "O -0.760 0.326 -1.662", "O 0.153 -0.680 2.677", "O -2.650 1.640 0.695", "O -0.712 2.783 -0.631", "O -2.087 -1.035 1.081", "H 1.874 -3.456 -2.220", "H -0.746 -0.652 -1.416", "H 2.687 -0.198 -0.391", "H 2.189 -0.497 -1.921", "H 0.508 2.121 1.241", "H 1.337 3.061 -2.047", "H -2.841 -1.616 1.261", "H 1.160 -1.841 1.867", "H 0.460 0.069 2.118", "H -2.760 1.994 1.591", "H -2.448 0.677 0.818", "H -1.062 3.142 -1.464", "H -1.509 2.407 -0.124", "H -1.529 -1.503 0.385", "H -0.727 -0.883 2.286"], "saddle 2": ["O -0.403 1.426 -2.130", "Ge 0.571 1.621 -0.669", "O -0.233 1.892 0.824", "O 1.767 2.841 -1.184", "N 1.620 -0.028 -0.526", "Ge 0.704 -1.773 -0.404", "O -1.071 -1.728 -0.076", "O 1.760 -3.225 -0.380", "O 0.469 -1.854 -2.230", "O -2.909 1.899 0.682", "O 0.965 -1.703 1.543", "O 0.176 0.286 2.662", "O -2.641 0.107 -1.411", "H -1.257 0.946 -1.934", "H -1.269 -1.704 0.874", "H 2.321 3.148 -0.448", "H 2.221 -0.068 -1.360", "H 2.251 0.079 0.279", "H 1.886 -3.555 -1.285", "H -0.097 -1.135 -2.553", "H -1.914 1.918 0.775", "H -3.234 1.506 1.506", "H 0.599 -0.702 2.138", "H 1.864 -1.938 1.821", "H 0.018 1.003 1.876", "H 0.864 0.646 3.244", "H -2.880 0.716 -0.672", "H -2.149 -0.619 -0.963"], "intermediate 2": ["O -3.008 1.351 1.208", "Ge -1.282 1.026 1.437", "O -0.972 -0.466 2.345", "O -0.613 2.412 2.289", "N -0.524 0.797 -0.286", "Ge -0.920 -1.012 -1.265", "O -0.034 -1.777 0.138", "O -1.233 -2.562 -2.214", "O 0.065 -0.298 -2.607", "O 2.384 -0.421 0.787", "O -2.650 -0.549 -0.970", "O 2.014 1.781 2.381", "O 2.639 0.423 -1.851", "H -3.324 0.757 0.496", "H -0.632 -1.151 1.720", "H 0.368 2.261 2.404", "H -0.865 1.551 -0.893", "H 0.025 -2.741 0.032", "H -1.800 -3.181 -1.729", "H 0.091 -0.906 -3.365", "H 2.570 -0.100 -0.127", "H 1.587 -0.981 0.672", "H -3.259 -1.208 -1.338", "H 0.493 0.924 -0.227", "H 2.318 1.514 3.262", "H 2.124 0.972 1.815", "H 1.735 0.197 -2.175", "H 2.703 1.386 -1.941"], "saddle 3": ["O 2.296 -3.893 -0.875", "Ge 1.330 -2.474 -0.382", "O -0.195 -2.801 -1.237", "O 1.180 -2.533 1.382", "N 1.972 -0.829 -0.929", "Ge 0.140 1.124 -1.086", "O 1.169 1.538 0.330", "O 0.829 1.260 -2.715", "O -0.998 -0.219 -0.882", "O 0.378 -0.183 2.408", "O -2.658 2.673 1.060", "O -1.014 2.526 -1.132", "O -2.245 0.041 1.500", "H 3.173 -3.907 -0.459", "H -0.686 -1.945 -1.247", "H 2.617 -0.438 -0.238", "H 2.504 -0.939 -1.798", "H 0.929 2.423 0.657", "H 1.518 0.602 -2.894", "H -1.489 -0.170 -0.016", "H 0.873 -1.665 1.773", "H 0.750 0.445 1.751", "H -2.528 0.990 1.425", "H -3.544 2.935 0.769", "H -0.575 3.368 -1.334", "H -2.099 2.694 0.244", "H -3.041 -0.474 1.698", "H -0.587 -0.150 2.228"], "the products' complex": ["O 2.013 -3.639 -1.147", "Ge 1.378 -2.025 -0.726", "O 0.853 -1.464 -2.324", "O 0.013 -2.244 0.395", "N 2.561 -0.807 -0.007", "Ge -0.018 1.995 -0.704", "O 0.770 3.129 -1.821", "O -0.688 0.768 -1.779", "O -1.411 2.734 0.143", "O -0.212 -0.334 2.293", "O -2.316 -0.968 -0.598", "O 1.100 1.427 0.544", "O -2.710 0.719 1.566", "H 2.338 -4.123 -0.370", "H 0.363 -0.612 -2.242", "H 2.919 -1.106 0.904", "H 3.363 -0.654 -0.624", "H 1.461 3.654 -1.385", "H -1.358 0.162 -1.337", "H -1.157 3.478 0.715", "H -0.022 -1.563 1.127", "H 0.282 0.366 1.814", "H -2.596 -0.467 0.201", "H -3.509 0.979 2.048", "H 1.692 0.656 0.260", "H -1.592 -1.552 -0.281", "H -2.366 1.534 1.133", "H -1.146 -0.044 2.206"], "saddle 4": ["O 1.135 1.436 2.726", "Ge -0.476 0.788 2.462", "O -1.397 0.669 3.963", "O -1.535 1.708 1.395", "N -0.285 -0.961 1.681", "Ge -0.508 -1.142 -0.318", "O -0.314 -2.915 -0.253", "O 0.725 -0.090 -0.895", "O -2.226 -0.641 -0.402", "O 2.674 0.656 0.713", "O -0.952 -1.760 -2.674", "O -0.117 2.433 -0.747", "O 1.088 -0.137 -3.503", "H 1.762 1.189 1.978", "H -0.922 0.194 4.666", "H -0.962 -1.593 2.128", "H -2.356 0.183 0.106", "H -0.418 -3.283 -1.146", "H 1.957 0.350 0.076", "H 1.904 -0.614 -3.714", "H -1.043 2.068 0.598", "H 3.116 1.394 0.266", "H -0.287 -1.239 -3.187", "H -1.818 -1.415 -2.943", "H -0.666 2.629 -1.520", "H 0.213 1.496 -0.886", "H 1.063 -0.077 -2.501", "H 0.644 -1.326 1.930"], "intermediate 3": ["O 2.392 -3.741 -0.873", "Ge 1.301 -2.467 -0.299", "O -0.350 -2.720 -0.855", "O 1.561 -2.475 1.440", "N 1.799 -0.760 -1.008", "Ge 0.383 0.737 -1.019", "O 1.124 1.371 0.507", "O 1.107 1.354 -2.543", "O -1.036 -0.243 -0.989", "O 0.293 -0.387 2.523", "O -2.617 2.439 0.919", "O -0.869 2.503 -1.055", "O -2.208 -0.210 1.332", "H 2.266 -3.942 -1.815", "H -0.743 -1.777 -0.959", "H 2.636 -0.418 -0.520", "H 2.086 -0.899 -1.985", "H 0.750 2.230 0.758", "H 0.590 2.084 -2.919", "H -1.789 -0.270 0.408", "H 1.068 -1.728 1.893", "H 0.665 0.292 1.917", "H -2.322 2.944 1.692", "H -2.558 1.485 1.188", "H -0.407 3.358 -1.032", "H -1.536 2.522 -0.298", "H -2.935 -0.850 1.349", "H -0.650 -0.433 2.242"], "saddle 5": ["O 2.429 -3.678 -0.950", "Ge 1.304 -2.450 -0.345", "O -0.230 -2.862 -1.119", "O 1.329 -2.466 1.412", "N 1.779 -0.714 -0.977", "Ge 0.362 0.803 -0.969", "O 1.219 1.447 0.483", "O 0.914 1.186 -2.629", "O -1.005 -0.313 -0.783", "O 0.275 -0.311 2.512", "O -2.466 2.384 0.855", "O -0.883 2.367 -0.999", "O -2.134 0.036 1.469", "H 3.264 -3.700 -0.456", "H -0.761 -2.024 -1.106", "H 2.595 -0.380 -0.450", "H 2.099 -0.815 -1.949", "H 0.859 2.306 0.757", "H 0.392 1.906 -3.018", "H -1.504 -0.207 0.122", "H 0.896 -1.657 1.834", "H 0.726 0.361 1.959", "H -2.407 1.331 1.178", "H -3.366 2.532 0.528", "H -0.444 3.232 -1.058", "H -1.632 2.413 -0.156", "H -2.930 -0.485 1.645", "H -0.680 -0.241 2.211"]}, "run_times": ["search by a learned potential (OrbMol-v2) plus a model of solvation (28 atoms): 585 s on 32 vCPUs (Intel Xeon).", "convergence of saddles, with the descents to their ends, by B3LYP-D4 in C-PCM water, in PySCF, 10 runs (28 atoms): 501 to 2,671 s each on 16 vCPUs (AMD EPYC, Intel Xeon).", "relaxation of the lowest candidates by B3LYP-D4 in C-PCM water, in PySCF, 5 runs (28 atoms): 437 to 724 s each on 16 vCPUs (AMD EPYC).", "vibrations by B3LYP-D4 in C-PCM water, in PySCF, 10 runs (28 atoms): 631 to 862 s each on 32 vCPUs (AMD EPYC, Intel Xeon).", "search by a learned potential (OrbMol-v2) plus a model of solvation, 2 runs (12 to 16 atoms): 162 to 287 s each on 16 vCPUs (AMD EPYC).", "relaxation of the lowest candidates by B3LYP-D4 in C-PCM water, in PySCF (16 atoms): 223 s on 8 vCPUs (AMD EPYC).", "vibrations by B3LYP-D4 in C-PCM water, in PySCF (16 atoms): 286 s on 16 vCPUs (AMD EPYC).", "relaxation of the lowest candidates by B3LYP-D4 in C-PCM water, in PySCF, 4 runs (3 to 12 atoms): 17 to 133 s each on 4 vCPUs (AMD EPYC, Intel Xeon).", "vibrations by B3LYP-D4 in C-PCM water, in PySCF, 4 runs (3 to 12 atoms): 7 to 235 s each on 4 vCPUs (AMD EPYC, Intel Xeon).", "search by a learned potential (OrbMol-v2) plus a model of solvation, 3 runs (3 to 10 atoms): 10 to 231 s each on 4 vCPUs (AMD EPYC, Intel Xeon).", "def2-TZVPD single points in PySCF, in four functionals in SMD water, and in ωB97M-V also in C-PCM and a vacuum, 10 runs (28 atoms): 734 to 918 s each on 8 vCPUs (AMD EPYC, Intel Xeon).", "def2-TZVPD single points in PySCF, in four functionals in SMD water, and in ωB97M-V also in C-PCM and a vacuum, 5 runs (3 to 16 atoms): 18 to 407 s each on 4 vCPUs (AMD EPYC, Intel Xeon)."]}